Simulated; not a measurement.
{"material": "amorphous As₂₉Ge₁₅S₄₆Te₁₀", "family": "infrared chalcogenide glasses", "design": {"base": "S", "second": "As", "second_percent": 29, "third": "Te", "third_percent": 10, "fourth": "Ge", "fourth_percent": 15}, "nominal_atomic_percent": {"As": 29.0, "Ge": 15.0, "S": 46.0, "Te": 10.0}, "method": "One cell of this glass, which learned potentials quenched from the melt and DFT then relaxed. One cell's values scatter about the glass's. The melts were cooled under a load, which was chosen to bring six trial glasses near their measured densities. So fast a quench leaves more disorder than a real glass has, and the composition may really crystallise or unmix. VASP then calculated the cells in r²SCAN+rVV10 at one k-point, without spin. A cell counts as relaxed if no force is over 0.15 eV/Å. A learned potential proposes how the ions follow a strain or a field, and directions in which it slides are pinned. That can leave one cell's modulus a fifth too high. The moduli are Voigt's averages, an upper bound. Neighbours are counted within 0.4 Å of the sum of their covalent radii but not across four-membered rings, and their means are over the atoms. The mean bond length averages each kind of bond's median. The formation energy is from the elements' crystals and molecules, whose runs had their own cutoff and k-meshes, with no correction. The electrons' responses are plain r²SCAN's. The spectrum is of independent electrons on a finer mesh, with the empty bands raised by HSE06's shift. Tauc's line is fitted where α is 100,000 to 400,000 per cm. The index is at 1550 nm, from that spectrum alone. The index leaves out the defects' absorption, below the Tauc gap or under 0.25 eV in r²SCAN. A nearly gapless cell's index can be a fifth from the others'.", "check_against_measurements": {"summary": "Against measurements on chalcogenide films and glasses, this method's mean error, and its root-mean-square error in a change, were: density 3% low and 4% (32 cases, and 1 with no value); Young's modulus 14% low and 20% (32 cases); index 7% high and 11% (18 cases); dielectric constant κ 4% high and 24% (8 cases, and 2 with no value); Tauc gap 22% low and 29% (27 cases). Over amorphous materials of all sorts, they were 1% high and 2% for 50 bond lengths, and 1% high and 13% for 53 coordination numbers. Between like materials the Tauc gap did no better than predicting no change. There were too few cases to judge dielectric constant κ. No formation energy or thermal conductivity was compared.", "properties": {"density": {"bar": "met", "least_change_taken_as_resolved": "10%"}, "Young's modulus": {"bar": "missed, with an error in a change of 20%, against a bar of 13% and 44% for predicting no change", "least_change_taken_as_resolved": "22%"}, "refractive index": {"bar": "missed, with an error in a change of 11%, against a bar of 3.5% and 22% for predicting no change", "least_change_taken_as_resolved": "13%"}, "mean bond length": {"bar": "missed, with an error in a change of 2.7% among films, against a bar of 2% and 22% for predicting no change", "least_change_taken_as_resolved": "4%"}, "mean coordination number": {"bar": "missed, with an error in a change of 13% (15% among films), against a bar of 10% and 69% for predicting no change", "least_change_taken_as_resolved": "17%"}}, "failed": {"Tauc gap, between like materials": "an error in a change of 29%, against a bar of 9% and 24% for predicting no change"}}, "atoms_in_the_cell": {"As": 30, "Ge": 15, "S": 47, "Te": 10}, "density_g_per_cm3": 3.487, "mean_coordination": 2.588, "mean_bond_length_angstrom": 2.351, "formation_energy_ev_per_atom": -0.092, "failures": ["It gave no elastic constants. They came out unstable, which this method's noise can cause."], "structure_from_the_learned_potential": {"cubic_cell_side_angstrom": 14.367, "positions_angstrom": {"As": [[0.556, 11.065, 2.875], [8.902, 3.227, 6.225], [10.254, 7.581, 5.203], [6.622, 13.311, 3.874], [3.79, 8.481, 0.308], [8.029, 13.348, 12.712], [8.165, 8.237, 8.837], [14.235, 12.875, 12.991], [6.628, 6.26, 0.528], [5.622, 6.909, 10.3], [1.956, 10.161, 14.105], [8.138, 4.277, 0.295], [0.531, 2.858, 3.919], [5.762, 8.897, 8.781], [14.206, 0.517, 4.628], [12.487, 11.546, 3.226], [9.381, 10.983, 10.583], [1.418, 13.697, 10.143], [10.932, 10.727, 8.615], [11.963, 9.203, 2.493], [3.728, 12.748, 9.663], [11.584, 3.548, 13.454], [2.67, 1.734, 3.161], [6.266, 1.858, 2.313], [5.993, 10.417, 10.743], [9.97, 13.314, 11.091], [13.723, 13.88, 0.83], [1.913, 6.182, 12.2], [13.195, 10.435, 10.995], [12.424, 3.953, 9.51]], "Ge": [[4.363, 6.637, 3.149], [5.597, 5.534, 6.455], [2.336, 6.371, 9.162], [14.303, 5.562, 6.852], [13.289, 8.484, 4.488], [4.771, 4.587, 0.356], [12.338, 6.83, 12.741], [10.153, 4.55, 11.674], [0.51, 1.922, 7.996], [10.429, 5.116, 0.589], [5.877, 1.721, 6.656], [4.936, 12.524, 6.657], [10.176, 3.296, 3.48], [8.384, 0.714, 1.417], [7.019, 14.297, 9.346]], "S": [[5.296, 2.352, 0.334], [10.358, 1.649, 2.001], [11.898, 8.778, 6.206], [5.171, 14.24, 2.381], [3.166, 11.713, 7.715], [4.318, 5.481, 8.609], [1.352, 3.819, 7.096], [0.853, 0.216, 6.632], [8.023, 4.532, 12.412], [1.107, 5.005, 10.433], [3.417, 8.555, 2.517], [13.934, 8.219, 12.398], [13.348, 4.851, 13.168], [6.302, 8.71, 12.121], [8.243, 4.114, 4.222], [12.27, 9.113, 9.43], [6.277, 13.963, 11.426], [6.814, 12.542, 7.902], [5.933, 1.828, 8.88], [3.731, 10.977, 11.023], [12.738, 1.905, 8.544], [7.576, 6.113, 9.351], [1.658, 14.094, 3.524], [0.337, 9.566, 1.198], [11.987, 12.433, 1.217], [3.342, 4.955, 2.052], [9.218, 0.142, 9.32], [2.784, 7.813, 10.832], [0.666, 9.859, 4.78], [13.993, 2.648, 1.853], [3.873, 6.619, 5.28], [10.223, 3.454, 9.719], [10.975, 6.515, 10.994], [1.798, 13.873, 12.36], [1.091, 7.336, 7.623], [12.256, 5.342, 7.687], [4.389, 0.22, 5.971], [12.835, 0.267, 13.274], [7.96, 1.172, 5.991], [10.902, 7.222, 0.068], [11.309, 5.005, 2.633], [4.877, 3.411, 5.676], [9.912, 8.898, 3.372], [1.971, 1.49, 9.628], [8.678, 0.965, 13.576], [6.569, 6.611, 2.744], [10.967, 2.631, 5.45]], "Te": [[5.449, 10.511, 0.045], [8.446, 12.573, 2.138], [3.29, 12.067, 0.971], [14.162, 6.037, 4.329], [5.328, 11.145, 4.5], [12.683, 12.546, 9.244], [10.992, 10.521, 12.532], [8.05, 8.582, 6.239], [1.731, 2.097, 0.714], [3.892, 4.37, 12.326]]}}, "structure_relaxed_by_dft": {"cubic_cell_side_angstrom": 14.283, "positions_angstrom": {"As": [[0.619, 11.083, 2.735], [8.701, 3.31, 6.039], [10.28, 7.45, 5.176], [6.575, 13.078, 3.824], [3.618, 8.115, 0.353], [7.748, 13.193, 12.646], [8.275, 8.013, 8.864], [14.072, 12.898, 12.909], [6.572, 6.175, 0.53], [5.605, 6.592, 10.196], [1.99, 9.896, 13.745], [8.127, 4.208, 0.379], [0.679, 2.839, 3.98], [5.895, 8.786, 8.957], [14.238, 0.517, 4.631], [12.462, 11.499, 3.171], [9.239, 10.812, 10.403], [1.352, 13.723, 10.129], [10.907, 10.757, 8.472], [11.949, 9.149, 2.444], [3.615, 12.806, 9.515], [11.487, 3.506, 13.337], [2.755, 1.66, 3.116], [6.223, 1.664, 2.321], [5.935, 10.597, 10.726], [9.718, 13.144, 11.048], [13.604, 13.861, 0.861], [1.948, 6.174, 12.257], [13.069, 10.524, 10.962], [12.359, 3.991, 9.414]], "Ge": [[4.264, 6.548, 3.214], [5.648, 5.521, 6.411], [2.261, 6.437, 9.202], [14.251, 5.638, 6.816], [13.311, 8.432, 4.409], [4.759, 4.455, 0.444], [12.294, 6.795, 12.629], [10.073, 4.543, 11.597], [0.549, 2.026, 7.983], [10.413, 5.089, 0.588], [5.807, 1.734, 6.547], [4.845, 12.461, 6.612], [10.141, 3.218, 3.376], [8.379, 0.576, 1.448], [6.841, 0.044, 9.347]], "S": [[5.344, 2.249, 0.319], [10.377, 1.53, 1.955], [11.931, 8.631, 6.169], [5.153, 13.936, 2.247], [3.009, 11.726, 7.607], [4.265, 5.486, 8.619], [1.432, 3.959, 7.198], [1.002, 0.326, 6.661], [7.953, 4.466, 12.395], [1.071, 5.056, 10.459], [3.021, 8.29, 2.461], [13.892, 8.17, 12.21], [13.279, 4.807, 13.069], [5.988, 9.024, 12.367], [8.135, 4.015, 3.921], [12.248, 9.179, 9.347], [6.043, 14.036, 11.419], [6.67, 12.514, 7.939], [5.749, 1.907, 8.766], [3.657, 10.981, 10.817], [12.666, 1.981, 8.37], [7.562, 5.871, 9.277], [1.748, 13.934, 3.537], [0.308, 9.708, 0.928], [11.88, 12.362, 1.159], [3.357, 4.766, 2.172], [9.027, 0.275, 9.399], [2.875, 7.791, 10.873], [0.771, 9.841, 4.618], [13.97, 2.783, 1.93], [3.894, 6.708, 5.359], [10.168, 3.464, 9.621], [10.889, 6.506, 10.902], [1.805, 13.77, 12.334], [1.085, 7.441, 7.639], [12.185, 5.401, 7.605], [4.388, 0.206, 5.777], [12.793, 0.449, 13.252], [7.894, 1.196, 5.922], [10.842, 7.194, 0.046], [11.339, 4.915, 2.613], [4.838, 3.465, 5.577], [9.912, 8.805, 3.352], [1.896, 1.615, 9.732], [8.645, 0.794, 13.52], [6.44, 6.788, 2.71], [10.818, 2.728, 5.436]], "Te": [[5.647, 9.937, 0.35], [8.479, 12.328, 2.178], [3.614, 11.804, 0.391], [14.246, 6.006, 4.254], [5.3, 10.931, 4.566], [12.488, 12.637, 9.326], [10.781, 10.431, 12.425], [8.116, 8.509, 6.283], [1.689, 2.039, 0.718], [3.807, 4.259, 12.341]]}}, "run_times": ["melt and quench on a learned NEP in LAMMPS, and an anneal on PET-MAD-S 1.6, 6 runs (98 to 102 atoms): 821 to 1,360 s each on 4 vCPUs (AMD EPYC, Intel Xeon).", "r²SCAN+rVV10 relaxation in VASP, 6 runs (98 to 102 atoms): 446 to 1,208 s each on 16 vCPUs (AMD EPYC, Intel Xeon).", "r²SCAN response to a field in VASP, 4 runs (98 to 102 atoms): 2,306 to 3,555 s each on 16 vCPUs (AMD EPYC).", "r²SCAN+rVV10 force constants in VASP, 4 runs (98 to 102 atoms): 421 to 1,080 s each on 16 vCPUs (AMD EPYC, Intel Xeon).", "r²SCAN+rVV10 elastic constants in VASP, 5 runs (98 to 102 atoms): 851 to 1,665 s each on 16 vCPUs (AMD EPYC, Intel Xeon).", "HSE06 levels in VASP, 4 runs (98 to 102 atoms): 184 to 205 s each on 16 vCPUs (AMD EPYC).", "r²SCAN optical spectrum in VASP, 4 runs (98 to 102 atoms): 504 to 1,089 s each on 16 vCPUs (AMD EPYC).", "r²SCAN+rVV10 elastic constants in VASP, with no result: 1,931 s on 16 vCPUs (Intel Xeon)."]}